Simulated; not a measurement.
{"formula": "CoS2", "space_group": "Pa-3", "property": "Raman spectrum", "method": {"name": "harmonic modes at Γ, from force constants by displacements in r²SCAN", "program": "The DFT code, with our own scripts for the modes and their symmetries", "known_error": "In our tests on 8 metals, half of 23 measured Raman lines were met within 2.1%, but three were 13 to 15% off."}, "notes": ["Only a few kinds of bond are examined in naming a mode's motion, so it may also stretch others.", "The lines' areas aren't calculated.", "Scattering by magnons is left out.", "The k-points can move a metal's low modes far: in our tests a denser mesh raised one by half in one metal, and made a large imaginary one real in another.", "The remaining notes are on the crystal's structure and ground state.", "Without a U, r²SCAN can turn an insulating sulfide or selenide with moments into a metal, as r²SCAN did GaV₄S₈ in our tests, though most such metals had no gap in HSE06 either.", "r²SCAN can give a metal moments that are too large, or that the real one lacks, and can choose the wrong order."], "caution": "Some of these results are doubtful; see the notes after them.", "structure": {"cell": {"a": 5.528}, "sites": [["Co", "4a", 0, 0, 0], ["S", "8c", 0.3904, 0.3904, 0.3904]], "relaxed_in": "r²SCAN", "starting_structure": "a measured one from the Crystallography Open Database"}, "values": {"lines_allowed_by_symmetry": 5, "strongest_line_cm-1": null, "strongest_line_percent_of_area": null, "strongest_line_efficiency_1e-9_per_cm_per_sr": null, "total_efficiency_1e-9_per_cm_per_sr": null, "lines": [{"frequency_cm-1": 275, "symmetry": "Tg", "kinetic_energy_and_motion": "S 100%"}, {"frequency_cm-1": 284, "symmetry": "Eg", "kinetic_energy_and_motion": "S 100%"}, {"frequency_cm-1": 316, "symmetry": "Tg", "kinetic_energy_and_motion": "S 100%"}, {"frequency_cm-1": 411, "symmetry": "Ag", "kinetic_energy_and_motion": "S 100%; stretches S–S"}, {"frequency_cm-1": 426, "symmetry": "Tg", "kinetic_energy_and_motion": "S 100%; stretches S–S"}], "optical_modes_by_where_symmetry_allows_them": {"Raman": "Ag + Eg + 3Tg", "infrared": "5Tu", "neither Raman nor infrared": "2Au + 2Eu"}}, "ground_state": {"method": "r²SCAN", "program": "dft", "energy_above_hull_meV_per_atom": 0, "magnetic_order": "ferromagnetic"}, "notes_on_the_results": {"notes": ["In r²SCAN the crystal has no gap, so any laser would be in resonance.", "A separate calculation of its harmonic spectrum, by frozen waves, found no imaginary mode at its own wavevectors.", "The remaining notes are on the crystal's structure and ground state.", "The Co ions lie on a symmetry axis and, by a rough count from the net moment, may have their d level partly filled, and no run started from a Jahn–Teller distortion that alternates from ion to ion. So r²SCAN could have missed a gap that needs such a distortion, or an order of the orbitals or charges."]}, "run_times": {"this_property": ["r²SCAN finite-difference Γ-point phonons with their ground state (12 atoms, 9×9×9 k-mesh, spin-polarised): 5.0 min on 16 vCPUs (AMD EPYC)."]}}